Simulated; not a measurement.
{"formula": "Mg2HgZnSe4", "space_group": "I-42m", "property": "point defect", "of": {"defect": "N on Se's site"}, "method": {"name": "HSE06 supercell at one k-point, with the atoms held where r²SCAN+rVV10 left them after a search in PBEsol, and corrected for its size", "program": "VASP 6.6.1, with our DFT code for the band gap and the permittivities, and pydefect 0.10.1 for the correction", "known_error": "Only two deep acceptors' levels were checked, which were 0.06 and 0.13 eV deeper than measured."}, "notes": ["Charges from +3 to −1 were calculated, in a supercell of 48 atoms whose images lie 11.1 Å apart. There, at one mean-value k-point, away from Γ, VASP relaxed 15 defect structures with PBEsol, and then, with r²SCAN+rVV10, the best at each charge that the defect held. A relaxation stops, often at its first step in the second functional, once it is predicted to gain under 4 meV more in the first or 8 meV in the second, and that gain is counted. One that runs out of steps may have up to 50 meV left. The size correction (after Kumagai and Oba) uses a static permittivity of 9.8 to 10.1 by axis.", "Only the nearest neighbours are listed, so longer bonds may be left out.", "The remaining notes are on the crystal's structure and ground state.", "The gap in r²SCAN+rVV10 is typically 20 to 30% too narrow, by our tests.", "With spin–orbit coupling a gap in r²SCAN+rVV10 is usually too narrow, so it needn't be nearer the real one than the gap without."], "caution": "Some of these results are doubtful; see the notes after them.", "structure": {"cell": {"a": 5.936, "c": 11.681}, "sites": [["Mg", "4d", 0, 0.5, 0.25], ["Hg", "2a", 0, 0, 0], ["Zn", "2b", 0, 0, 0.5], ["Se", "8i", 0.2338, 0.2338, 0.3747]], "relaxed_in": "r²SCAN+rVV10", "starting_structure": "a calculated one from the Alexandria database"}, "values": {"host_band_gap_eV": 2.13, "stable_charges": [1, -1], "transition_levels": [{"charges": "+1/-1", "above_valence_band_eV": 0.67, "below_conduction_band_eV": 1.46}]}, "ground_state": {"method": "r²SCAN+rVV10", "program": "our DFT code", "energy_above_hull_meV_per_atom": 29, "magnetic_order": "none"}, "notes_on_the_results": {"notes": ["VASP then ran HSE06 on five of the defect's structures and on the perfect cell, with the atoms held. Those are the states that were stable in r²SCAN or might become so, and the hybrid hasn't tested any other charge. The valence-band top is the perfect cell's highest level, moved by r²SCAN's step from its k-point to the true top, and the gap of 2.1 eV is HSE06's by our DFT code. These values leave out spin–orbit coupling, which narrows the ground state's gap by 0.11 eV.", "As the Fermi level rises through the gap, the defect's charge goes from +1 to −1. (+1/−1) lies 0.67 eV above the valence-band top and 1.46 eV below the conduction-band bottom. It takes more than one electron at once (negative U), and there the charge 0 lies 0.49 eV higher.", "Counting from the valence-band top, the study from r²SCAN+rVV10's energies, in the same gap, has (+1/−1) at 0.48 eV.", "At a charge of −1, it has 1 Zn at 1.95 Å, 2 Mg at 2.03 Å and 1 Hg at 2.22 Å, where Se had 1 Zn at 2.45 Å, 2 Mg at 2.56 Å and 1 Hg at 2.67 Å. At a charge of +1, it has 1 Zn at 1.99 Å, 1 Se at 2.01 Å and 2 Mg at 2.08 Å, where Se had 1 Zn at 2.45 Å, 2 Mg at 2.56 Å and 1 Hg at 2.67 Å (of which 1 Hg is now 4.38 Å away), and lies 1.1 Å off the site, and one Se atom has moved 1.0 Å towards the defect's site.", "At a charge of +2, HSE06 leaves a force of 0.8 eV/Å, net of any in the perfect cell, on an atom of a localised state that misses being stable by 0.10 eV, so that state might gain up to some tenths of an eV by relaxing."]}, "run_times": {"this_property": ["Our DFT code, r²SCAN single point, 2 runs (8 atoms): 8 s (75 k-points) and 9 s (200 k-points) on 4 vCPUs (Intel Xeon 6975P-C).", "Our DFT code, r²SCAN single point with band energies, 3 runs (8 atoms): from 9 s (75 k-points, bands at 3 k-points) to 15 s (75 k-points, bands at 49 k-points) on 4 vCPUs, summing to 33 s.", "Our DFT code, HSE06 single point (8 atoms, 75 k-points): 30 s on 16 vCPUs (AMD EPYC).", "Our DFT code, r²SCAN DFPT Γ-point phonons, permittivity and Born charges with their ground state (8 atoms, 75 k-points, 7×7×7 k-mesh for the density and further k-points of its own for the field's response): 88 s on 4 vCPUs (AMD EPYC 9R45).", "pydefect, finite-size charge corrections, 25 runs: 2 to 4 s each on 4 vCPUs, summing to 64 s.", "Its runs, timed or not, include those on the perfect crystal, and the semilocal search for the defect's structures."]}}